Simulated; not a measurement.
{"formula": "Ca3Ni7Cu2", "space_group": "R-3m", "property": "electric field gradients and quadrupole couplings", "method": {"name": "r²SCAN", "program": "our DFT code", "known_error": "In our tests on 74 crystals, none a known magnet or with a U, 83 quadrupole couplings lay typically 10% from the measured ones, but small ones can be far off, and in four salts with nearly degenerate d orbitals Fe's Mössbauer splittings were mostly 1.6 to 3 times too large."}, "notes": ["The gradients are for atoms at rest. Vzz is the tensor's principal value of largest size. A coupling is the size of eQVzz/h, for the isotope's tabulated quadrupole moment Q (Stone, IAEA, INDC(NDS)-0833, 2021). A site's number counts its element's sites in the structure's order.", "The gradients are those of the magnetic state, whose order, uneven filling of the orbitals or slight distortion can give a site a gradient or an asymmetry that the structure's symmetry forbids. Where it makes a site's atoms differ, the largest is given. An NQR line leaves out the hyperfine field of that order, which would split it."], "caution": "Some of these results are doubtful; see the notes after them.", "values": {"sites": {"Ca1": {"Vzz_1e21_V_per_m2": 2.41, "asymmetry": 0.0, "isotope": "43Ca", "quadrupole_coupling_size_MHz": 2.38, "highest_NQR_line_MHz": 0.51}, "Ca2": {"Vzz_1e21_V_per_m2": -0.08, "asymmetry": 0.0, "isotope": "43Ca", "quadrupole_coupling_size_MHz": 0.078, "highest_NQR_line_MHz": 0.017}, "Ni1": {"Vzz_1e21_V_per_m2": -2.11, "asymmetry": 0.0, "isotope": "61Ni", "quadrupole_coupling_size_MHz": 8.25, "highest_NQR_line_MHz": 4.13}, "Ni2": {"Vzz_1e21_V_per_m2": 1.98, "asymmetry": 0.98, "isotope": "61Ni", "quadrupole_coupling_size_MHz": 7.74, "highest_NQR_line_MHz": 4.45}, "Cu": {"Vzz_1e21_V_per_m2": -4.86, "asymmetry": 0.0, "Vzz_axis": "along c", "isotope": "63Cu", "quadrupole_coupling_size_MHz": 25.8, "highest_NQR_line_MHz": 12.9}}}, "structure": {"cell": {"a": 4.978, "c": 24.117}, "sites": [["Ca", "3a", 0, 0, 0], ["Ca", "6c", 0, 0, 0.1404], ["Ni", "3b", 0, 0, 0.5], ["Ni", "18h", 0.166, 0.834, 0.4157], ["Cu", "6c", 0, 0, 0.3329]], "relaxed_in": "r²SCAN", "starting_structure": "a calculated one from the Open Quantum Materials Database"}, "ground_state": {"method": "r²SCAN", "program": "our DFT code", "energy_above_hull_meV_per_atom": 0, "magnetic_order": "ferromagnetic", "kind_of_order_is_decided_in_this_method": false}, "notes_on_the_results": {"notes": ["By Löwdin's projections, Cu's d orbitals hold 9.75 electrons, and dxy + dx²−y² − (dxz + dyz)/2 − dz² is +0.04, with z along the axis of Vzz. These counts move charge from anions to cations, so they compare only between sites with like neighbours, and to about 0.03 electron. A positive imbalance makes Vzz more positive, but uneven p orbitals, which aren't counted, often outweigh it.", "The gradient at Ni1 and Ni2 is less sure than the known error says. In our repeats of gradients over 0.3 × 10²¹ V/m² that passed our other checks, our DFT code's and VASP's sizes differed by over a quarter at 17 of 48 sites of Ni and 12 of 44 of Ir, against 4% of all others.", "At Ca1, Ca2, Ni1 and Ni2, a coarser mesh of k-points may change the gradient by up to a quarter, or by 0.04 × 10²¹ V/m² where it is small.", "Where the asymmetry is near 1, Vzz's sign and axis say little.", "The remaining notes are on the crystal's structure and ground state.", "The magnetic order is undecided, since the lowest states are too close to rank with confidence. DFT often gives a metal weak moments that the real one lacks, so this one's may not be real."]}, "run_times": {"this_property": ["Our DFT code, r²SCAN single point with electric field gradients, 2 runs (12 atoms, spin-polarised): 34 s (500 k-points) and 66 s (1,323 k-points) on 16 vCPUs (AMD EPYC).", "Our DFT code, r²SCAN single point (12 atoms, 512 k-points, spin-polarised): 52 s on 16 vCPUs (Intel Xeon).", "Together these used 41 vCPU-minutes."]}}